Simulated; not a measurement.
{"formula": "Mg3Rh2PdSn3", "space_group": "P-62m", "property": "optical response and colour of a metal", "method": {"name": "r²SCAN", "program": "dft", "known_error": "In our tests on 21 metals, its reflectance near 633 nm missed the measured one by 4 percentage points in the median, but by 19 to 28 in copper, TiN and AuAl₂, and in an earlier test by 38 in VN."}, "notes": ["The spectrum is that of independent particles, without local fields or spin–orbit coupling. The free electrons' damping isn't calculated, but taken as 0.1 eV. The transitions between bands are smeared by 0.1 eV, and their lifetimes, which would smooth peaks and dips, are left out.", "A reflectance is a flat surface's at normal incidence, and the colour is that of its mirror reflection in daylight. They and ε are means over polarisations. The film is free-standing and has that mean ε, and the sunlight is AM1.5G. The sphere is far smaller than the wavelength, and a value for a range is a mean over photon energy. The dip is the lowest clear local minimum from 390 to 750 nm, and its place is only rough.", "The lowest plasmon is taken as the first energy at which ε₁ rises through zero with an ε₂ under 2, or under 5 if that zero is sharp. The strongest peak of energy loss can lie far higher. Over 8 eV ε₁ often grazes zero, so the plasmon can be many eV wide, and another zero could have counted. Its energy hasn't been tested against measurement."], "values": {"unscreened_plasma_energy_of_free_electrons_eV": 3.87, "least_unscreened_plasma_energy_over_polarisations_eV": 3.29, "polarisation_of_plasmon_and_onset": "across c", "lowest_plasmon_eV": 15.58, "interband_onset_eV": null, "reflectance_percent": {"450 nm": 41, "550 nm": 45, "633 nm": 54, "650 nm": 56}, "permittivity_at_633_nm": {"ε1": -3.9, "ε2": 16}, "dip_in_reflectance": {"wavelength_nm": 460, "reflectance_percent": 41}, "interband_ε2": {"0.5 eV": 45, "0.75 eV": 51, "1 eV": 34, "1.25 eV": 31, "1.5 eV": 23, "2 eV": 15, "3 eV": 15, "5 eV": 8.8}, "plasmonic_quality_−ε1/ε2_at_633_nm": 0.24, "colour_CIELAB": {"L*": 74, "a*": 5, "b*": 5, "C*": 7}, "sunlight_absorbed_by_an_opaque_piece_percent": 44, "daylight_through_a_10_nm_film_percent": 34, "width_of_hyperbolic_range_eV": 0.0, "absorption_of_a_small_sphere_in_water_um2_per_um3": {"400 to 700 nm": 16, "700 to 1350 nm": 5.6}, "mean_interband_ε2_from_800_to_2500_nm": 38}, "structure": {"cell": {"a": 7.477, "c": 3.32}, "sites": [["Mg", "3f", 0.2779, 0, 0], ["Rh", "2c", "1/3", "2/3", 0], ["Pd", "1b", 0, 0, 0.5], ["Sn", "3g", 0.6221, 0, 0.5]], "relaxed_in": "r²SCAN", "starting_structure": "a calculated one from the Alexandria database"}, "ground_state": {"method": "r²SCAN", "program": "dft", "energy_above_hull_meV_per_atom": 67, "magnetic_order": "none"}, "notes_on_the_results": {"notes": ["The free electrons' plasma energy is 3.87 eV (4.1 across c and 3.3 along c). The plasmon is given for light polarised across c, where the crystal conducts best. That polarisation's ε₁ first rises through zero at 0.52 eV, but with an ε₂ of 54 that is too damped to count as a plasmon. The lowest zero that is sharp, or has little loss, is the plasmon at 15.58 eV.", "Up to 8 eV, the mean ε₂ of the transitions between bands has local peaks of 60 at 0.6 eV and 16 at 3.2 eV. For light polarised across c, the ε₂ of the transitions between bands is already over 1 at 0.3 eV, the lowest energy that is looked at, so no onset is given. A clear window, in which it stays under 1 just above the plasmon, is looked for only where the plasmon lies under 5 eV.", "At 633 nm, by axis, ε is −1.1 + 14i across c and −9.7 + 20i along c. Depending on the polarisation, it reflects 49% across c and 65% along c, a contrast of 15 points by the unrounded values.", "The absorption of a small sphere of it in water has no strong, clear peak between 0.5 and 5 eV, but rises to 60 μm² per μm³ by 5 eV. The sphere's plasmon needs ε₁ near −3.5 and a small ε₂.", "From 0.64 eV to 1.25 eV, ε₁ is negative for one polarisation and positive for another, and that is the widest of several such stretches. But to count as hyperbolic it has to be larger in size than ε₂ in both, and no such range is 0.05 eV wide. Within that stretch it comes nearest at 0.96 eV, where ε is −11 + 32i across c and 12 + 43i along c."]}, "run_times": {"this_property": ["r²SCAN single point with independent-particle optics (9 atoms, 468 k-points, 126 bands, k·p interpolation between the k-points): 90 s on 4 vCPUs (AMD EPYC)."]}}